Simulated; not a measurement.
{"material": "amorphous Si₀.₆La₀.₄O₁.₈ on GaN", "family": "amorphous insulators on GaN and silicon carbide", "design": {"channel": "GaN", "host": "Si", "guest": "La", "share": 0.4, "nitrogen": 0}, "what": "one periodic stack of amorphous Si₀.₆La₀.₄O₁.₈ and GaN(0001), with two interfaces", "formula": "Ga120La16H18N120O81Si24", "method": "Quenched from the melt with the learned potential PET-MAD, and partly relaxed in r²SCAN with the channel's inner planes held. The barriers use this stack's line-up, HSE06 edges for the channel, and dielectric-dependent PBE0 edges for the vibrating glass. The channel is two mirrored halves, whose backs are capped with hydrogen and face each other across a gap.", "check_against_measurements": {"summary": "Barriers for holes were compared with 18 photoemission values from three groups, mostly of simple oxides on GaN. A change of insulator within one group's values was 0.63 eV off, against 1.03 eV for predicting no change, but among the metal oxides alone it was hardly better than predicting no change. Barriers for electrons failed the same check (1.6 eV off, no better than no change), and oxynitrides, the interface's own dipole and the other properties are unchecked.", "properties": {"barrier for holes": {"bar": "missed, with an error in a change of 0.63 eV, where 0.5 was allowed and predicting no change gives 1.03", "least_change_taken_as_resolved": "0.65 eV"}}, "failed": {"barrier for electrons": "an error in a change of 1.63 eV, against a bar of 0.50 and 1.60 for predicting no change"}}, "known_limit": "Against 12 measured cases on GaN and SiC, ten of this method's conduction edges were within about 0.8 eV, as often high as low. MgO's was about 3 eV too low, and that of an oxide of Al and Ti 1.5 eV too high. So a change in the barrier for electrons between insulators was no better than predicting none.", "caveats": ["By our own rule, a cell is partly crystallised if its cations' strongest Bragg peak is over half a perfect crystal's. Glassy ones have 0.15 to 0.4 of it, and some lie between.", "The hybrid's gaps of these glasses can miss those of real films by about 2 eV either way. Silica's is 9.9 eV against a measured 8.9 (Afanas'ev and Stesmans, 2000), and MgO's barriers on GaN are 2.3 eV for holes and 0.1 for electrons, against a measured 1.2 and 2.8 (Supardan and colleagues, 2019)."], "against_photoemission": "This very pair wasn't compared. In the check's SiO₂ on GaN, the barrier for holes is within 0.1 eV of the median of 2 series of measurements (whose values span 1.2 eV). This design may miss by another amount.", "quench_ps": 13.8, "partly_crystallised": false, "strongest_bragg_peak_of_the_cations": 0.17, "barriers_ev": {"electrons": 3.043, "holes": 1.156}, "r2scan_gap_at_one_k_point_ev": 2.349, "largest_force_left_ev_angstrom": 0.086, "structure_from_learned_potential": {"lattice_angstrom": [[9.567, 5.524, 0.0], [-9.567, 5.524, 0.0], [0.0, 0.0, 48.658]], "sites_fractional": [["Ga", 0.0011, 0.4993, 0.5765], ["Ga", 0.165, 0.8314, 0.5779], ["Ga", 0.0009, 0.0034, 0.5765], ["Ga", 0.1688, 0.3338, 0.5754], ["Ga", 0.3365, 0.6665, 0.5755], ["Ga", 0.3293, 0.1639, 0.5766], ["Ga", 0.5014, 0.4979, 0.5727], ["Ga", 0.6674, 0.8359, 0.5748], ["Ga", 0.5018, 0.003, 0.5798], ["Ga", 0.6658, 0.3343, 0.5761], ["Ga", 0.8348, 0.6673, 0.5738], ["Ga", 0.8353, 0.1699, 0.5747], ["N", 0.1693, 0.6668, 0.5639], ["N", 0.3324, 0.9961, 0.5646], ["N", 0.1664, 0.1663, 0.5623], ["N", 0.335, 0.4987, 0.5624], ["N", 0.5009, 0.8375, 0.5636], ["N", 0.4988, 0.3308, 0.5626], ["N", 0.6686, 0.6685, 0.5624], ["N", 0.8324, 0.0001, 0.5627], ["N", 0.6669, 0.1691, 0.564], ["N", 0.8331, 0.4994, 0.5628], ["N", 0.0001, 0.8357, 0.5637], ["N", 0.0025, 0.3367, 0.5625], ["Ga", 0.1669, 0.667, 0.5235], ["Ga", 0.3335, 0.999, 0.5242], ["Ga", 0.1669, 0.1665, 0.5229], ["Ga", 0.3327, 0.4995, 0.5225], ["Ga", 0.5, 0.8348, 0.5234], ["Ga", 0.4995, 0.332, 0.5227], ["Ga", 0.6673, 0.6675, 0.5222], ["Ga", 0.8337, 0.0, 0.5228], ["Ga", 0.666, 0.1663, 0.5236], ["Ga", 0.8333, 0.4991, 0.5228], ["Ga", 0.0011, 0.8347, 0.5232], ["Ga", 0.0005, 0.3341, 0.5229], ["N", 0.0, 0.5, 0.5101], ["N", 0.1667, 0.8333, 0.5101], ["N", 0.0, 0.0, 0.5101], ["N", 0.1667, 0.3333, 0.5101], ["N", 0.3333, 0.6667, 0.5101], ["N", 0.3333, 0.1667, 0.5101], ["N", 0.5, 0.5, 0.5101], ["N", 0.6667, 0.8333, 0.5101], ["N", 0.5, 0.0, 0.5101], ["N", 0.6667, 0.3333, 0.5101], ["N", 0.8333, 0.6667, 0.5101], ["N", 0.8333, 0.1667, 0.5101], ["Ga", 0.0, 0.5, 0.4699], ["Ga", 0.1667, 0.8333, 0.4699], ["Ga", 0.0, 0.0, 0.4699], ["Ga", 0.1667, 0.3333, 0.4699], ["Ga", 0.3333, 0.6667, 0.4699], ["Ga", 0.3333, 0.1667, 0.4699], ["Ga", 0.5, 0.5, 0.4699], ["Ga", 0.6667, 0.8333, 0.4699], ["Ga", 0.5, 0.0, 0.4699], ["Ga", 0.6667, 0.3333, 0.4699], ["Ga", 0.8333, 0.6667, 0.4699], ["Ga", 0.8333, 0.1667, 0.4699], ["N", 0.1667, 0.6667, 0.4567], ["N", 0.3333, 1.0, 0.4567], ["N", 0.1667, 0.1667, 0.4567], ["N", 0.3333, 0.5, 0.4567], ["N", 0.5, 0.8333, 0.4567], ["N", 0.5, 0.3333, 0.4567], ["N", 0.6667, 0.6667, 0.4567], ["N", 0.8333, 1.0, 0.4567], ["N", 0.6667, 0.1667, 0.4567], ["N", 0.8333, 0.5, 0.4567], ["N", 0.0, 0.8333, 0.4567], ["N", 1.0, 0.3333, 0.4567], ["Ga", 0.1667, 0.6667, 0.4165], ["Ga", 0.3333, 1.0, 0.4165], ["Ga", 0.1667, 0.1667, 0.4165], ["Ga", 0.3333, 0.5, 0.4165], ["Ga", 0.5, 0.8333, 0.4165], ["Ga", 0.5, 0.3333, 0.4165], ["Ga", 0.6667, 0.6667, 0.4165], ["Ga", 0.8333, 1.0, 0.4165], ["Ga", 0.6667, 0.1667, 0.4165], ["Ga", 0.8333, 0.5, 0.4165], ["Ga", 0.0, 0.8333, 0.4165], ["Ga", 1.0, 0.3333, 0.4165], ["N", 0.0, 0.5, 0.4033], ["N", 0.1667, 0.8333, 0.4033], ["N", 0.0, 0.0, 0.4033], ["N", 0.1667, 0.3333, 0.4033], ["N", 0.3333, 0.6667, 0.4033], ["N", 0.3333, 0.1667, 0.4033], ["N", 0.5, 0.5, 0.4033], ["N", 0.6667, 0.8333, 0.4033], ["N", 0.5, 0.0, 0.4033], ["N", 0.6667, 0.3333, 0.4033], ["N", 0.8333, 0.6667, 0.4033], ["N", 0.8333, 0.1667, 0.4033], ["Ga", 0.0, 0.5, 0.3631], ["Ga", 0.1667, 0.8333, 0.3631], ["Ga", 0.0, 0.0, 0.3631], ["Ga", 0.1667, 0.3333, 0.3631], ["Ga", 0.3333, 0.6667, 0.3631], ["Ga", 0.3333, 0.1667, 0.3631], ["Ga", 0.5, 0.5, 0.3631], ["Ga", 0.6667, 0.8333, 0.3631], ["Ga", 0.5, 0.0, 0.3631], ["Ga", 0.6667, 0.3333, 0.3631], ["Ga", 0.8333, 0.6667, 0.3631], ["Ga", 0.8333, 0.1667, 0.3631], ["N", 0.1667, 0.6667, 0.35], ["N", 0.3333, 1.0, 0.35], ["N", 0.1667, 0.1667, 0.35], ["N", 0.3333, 0.5, 0.35], ["N", 0.5, 0.8333, 0.35], ["N", 0.5, 0.3333, 0.35], ["N", 0.6667, 0.6667, 0.35], ["N", 0.8333, 1.0, 0.35], ["N", 0.6667, 0.1667, 0.35], ["N", 0.8333, 0.5, 0.35], ["N", 0.0, 0.8333, 0.35], ["N", 1.0, 0.3333, 0.35], ["H", 0.3333, 1.0, 0.329], ["H", 0.1667, 0.1667, 0.329], ["H", 0.3333, 0.5, 0.329], ["H", 0.5, 0.8333, 0.329], ["H", 0.6667, 0.6667, 0.329], ["H", 0.6667, 0.1667, 0.329], ["H", 0.8333, 0.5, 0.329], ["H", 0.0, 0.8333, 0.329], ["H", 1.0, 0.3333, 0.329], ["Ga", 0.0035, 0.502, 0.9992], ["Ga", 0.1728, 0.8328, 1.0], ["Ga", 0.9945, 0.9979, 0.0], ["Ga", 0.1714, 0.3302, 0.0024], ["Ga", 0.3293, 0.6572, 0.0046], ["Ga", 0.3274, 0.1572, 0.0007], ["Ga", 0.5067, 0.5021, 0.0015], ["Ga", 0.6651, 0.8328, 0.9996], ["Ga", 0.5032, 0.0051, 0.9995], ["Ga", 0.6742, 0.3383, 0.9976], ["Ga", 0.8393, 0.6688, 0.9999], ["Ga", 0.8344, 0.1666, 0.0015], ["N", 0.1656, 0.6641, 0.0145], ["N", 0.3366, 0.9992, 0.0141], ["N", 0.1623, 0.162, 0.0139], ["N", 0.3361, 0.4934, 0.0156], ["N", 0.4972, 0.8317, 0.0125], ["N", 0.5008, 0.3289, 0.0109], ["N", 0.6729, 0.6702, 0.013], ["N", 0.8307, 0.9984, 0.0144], ["N", 0.6695, 0.1716, 0.0128], ["N", 0.8354, 0.5006, 0.0134], ["N", 0.0051, 0.8365, 0.0124], ["N", 0.0052, 0.3347, 0.0122], ["Ga", 0.1654, 0.6664, 0.054], ["Ga", 0.3338, 0.9995, 0.0536], ["Ga", 0.1657, 0.1655, 0.0539], ["Ga", 0.3338, 0.4987, 0.0549], ["Ga", 0.5007, 0.8343, 0.0533], ["Ga", 0.5007, 0.3323, 0.0526], ["Ga", 0.6683, 0.668, 0.0533], ["Ga", 0.8332, 0.9996, 0.0538], ["Ga", 0.6667, 0.1678, 0.0531], ["Ga", 0.8333, 0.4998, 0.0532], ["Ga", 0.0008, 0.8339, 0.0529], ["Ga", 0.0006, 0.3342, 0.0532], ["N", 0.0, 0.5, 0.0665], ["N", 0.1667, 0.8333, 0.0665], ["N", 0.0, 0.0, 0.0665], ["N", 0.1667, 0.3333, 0.0665], ["N", 0.3333, 0.6667, 0.0665], ["N", 0.3333, 0.1667, 0.0665], ["N", 0.5, 0.5, 0.0665], ["N", 0.6667, 0.8333, 0.0665], ["N", 0.5, 0.0, 0.0665], ["N", 0.6667, 0.3333, 0.0665], ["N", 0.8333, 0.6667, 0.0665], ["N", 0.8333, 0.1667, 0.0665], ["Ga", 0.0, 0.5, 0.1068], ["Ga", 0.1667, 0.8333, 0.1068], ["Ga", 0.0, 0.0, 0.1068], ["Ga", 0.1667, 0.3333, 0.1068], ["Ga", 0.3333, 0.6667, 0.1068], ["Ga", 0.3333, 0.1667, 0.1068], ["Ga", 0.5, 0.5, 0.1068], ["Ga", 0.6667, 0.8333, 0.1068], ["Ga", 0.5, 0.0, 0.1068], ["Ga", 0.6667, 0.3333, 0.1068], ["Ga", 0.8333, 0.6667, 0.1068], ["Ga", 0.8333, 0.1667, 0.1068], ["N", 0.1667, 0.6667, 0.1199], ["N", 0.3333, 1.0, 0.1199], ["N", 0.1667, 0.1667, 0.1199], ["N", 0.3333, 0.5, 0.1199], ["N", 0.5, 0.8333, 0.1199], ["N", 0.5, 0.3333, 0.1199], ["N", 0.6667, 0.6667, 0.1199], ["N", 0.8333, 1.0, 0.1199], ["N", 0.6667, 0.1667, 0.1199], ["N", 0.8333, 0.5, 0.1199], ["N", 0.0, 0.8333, 0.1199], ["N", 1.0, 0.3333, 0.1199], ["Ga", 0.1667, 0.6667, 0.1601], ["Ga", 0.3333, 1.0, 0.1601], ["Ga", 0.1667, 0.1667, 0.1601], ["Ga", 0.3333, 0.5, 0.1601], ["Ga", 0.5, 0.8333, 0.1601], ["Ga", 0.5, 0.3333, 0.1601], ["Ga", 0.6667, 0.6667, 0.1601], ["Ga", 0.8333, 1.0, 0.1601], ["Ga", 0.6667, 0.1667, 0.1601], ["Ga", 0.8333, 0.5, 0.1601], ["Ga", 0.0, 0.8333, 0.1601], ["Ga", 1.0, 0.3333, 0.1601], ["N", 0.0, 0.5, 0.1733], ["N", 0.1667, 0.8333, 0.1733], ["N", 0.0, 0.0, 0.1733], ["N", 0.1667, 0.3333, 0.1733], ["N", 0.3333, 0.6667, 0.1733], ["N", 0.3333, 0.1667, 0.1733], ["N", 0.5, 0.5, 0.1733], ["N", 0.6667, 0.8333, 0.1733], ["N", 0.5, 0.0, 0.1733], ["N", 0.6667, 0.3333, 0.1733], ["N", 0.8333, 0.6667, 0.1733], ["N", 0.8333, 0.1667, 0.1733], ["Ga", 0.0, 0.5, 0.2135], ["Ga", 0.1667, 0.8333, 0.2135], ["Ga", 0.0, 0.0, 0.2135], ["Ga", 0.1667, 0.3333, 0.2135], ["Ga", 0.3333, 0.6667, 0.2135], ["Ga", 0.3333, 0.1667, 0.2135], ["Ga", 0.5, 0.5, 0.2135], ["Ga", 0.6667, 0.8333, 0.2135], ["Ga", 0.5, 0.0, 0.2135], ["Ga", 0.6667, 0.3333, 0.2135], ["Ga", 0.8333, 0.6667, 0.2135], ["Ga", 0.8333, 0.1667, 0.2135], ["N", 0.1667, 0.6667, 0.2267], ["N", 0.3333, 1.0, 0.2267], ["N", 0.1667, 0.1667, 0.2267], ["N", 0.3333, 0.5, 0.2267], ["N", 0.5, 0.8333, 0.2267], ["N", 0.5, 0.3333, 0.2267], ["N", 0.6667, 0.6667, 0.2267], ["N", 0.8333, 1.0, 0.2267], ["N", 0.6667, 0.1667, 0.2267], ["N", 0.8333, 0.5, 0.2267], ["N", 0.0, 0.8333, 0.2267], ["N", 1.0, 0.3333, 0.2267], ["H", 0.3333, 1.0, 0.2476], ["H", 0.1667, 0.1667, 0.2476], ["H", 0.3333, 0.5, 0.2476], ["H", 0.5, 0.8333, 0.2476], ["H", 0.6667, 0.6667, 0.2476], ["H", 0.6667, 0.1667, 0.2476], ["H", 0.8333, 0.5, 0.2476], ["H", 0.0, 0.8333, 0.2476], ["H", 1.0, 0.3333, 0.2476], ["La", 0.3152, 0.407, 0.7889], ["Si", 0.2866, 0.8491, 0.8849], ["O", 0.8314, 0.2952, 0.8009], ["O", 0.8285, 0.6373, 0.6147], ["O", 0.1494, 0.316, 0.6127], ["O", 0.9427, 0.9802, 0.9622], ["O", 0.1956, 0.8253, 0.9634], ["O", 0.9856, 0.5146, 0.6136], ["O", 0.2974, 0.5985, 0.9677], ["O", 0.7939, 0.4743, 0.8591], ["O", 0.2296, 0.7293, 0.8613], ["Si", 0.2568, 0.2101, 0.9431], ["O", 0.6469, 0.3609, 0.6143], ["Si", 0.947, 0.0683, 0.7896], ["O", 0.4665, 0.5795, 0.7065], ["O", 0.6158, 0.5343, 0.9078], ["Si", 0.9875, 0.8256, 0.8066], ["O", 0.9911, 0.0303, 0.6134], ["O", 0.0694, 0.8597, 0.6977], ["O", 0.3454, 0.531, 0.9214], ["O", 0.23, 0.0383, 0.735], ["O", 0.9357, 0.8799, 0.894], ["La", 0.7194, 0.4209, 0.8093], ["O", 0.5874, 0.0719, 0.6733], ["O", 0.8003, 0.0317, 0.9188], ["Si", 0.2, 0.0051, 0.8481], ["O", 0.9366, 0.9418, 0.8087], ["La", 0.0554, 0.8728, 0.932], ["Si", 0.2145, 0.0045, 0.7023], ["O", 0.3781, 0.3669, 0.8842], ["Si", 0.5486, 0.6263, 0.7368], ["Si", 0.0103, 0.1804, 0.6233], ["Si", 0.4119, 0.1798, 0.8043], ["O", 0.5386, 0.1718, 0.7903], ["O", 0.2601, 0.5754, 0.772], ["Si", 0.7014, 0.3114, 0.8703], ["O", 0.5758, 0.2869, 0.8927], ["O", 0.4405, 0.9241, 0.8988], ["La", 0.9891, 0.1177, 0.8818], ["Si", 0.352, 0.5015, 0.9535], ["O", 0.7143, 0.7146, 0.7292], ["O", 0.6673, 0.8667, 0.9622], ["O", 0.8767, 0.6642, 0.8048], ["O", 0.2456, 0.968, 0.8772], ["O", 0.4953, 0.8242, 0.8352], ["O", 0.5103, 0.6555, 0.6565], ["La", 0.7743, 0.6737, 0.877], ["O", 0.5474, 0.5361, 0.613], ["O", 0.1417, 0.1085, 0.8512], ["O", 0.5695, 0.9962, 0.7249], ["O", 0.0362, 0.064, 0.7622], ["Si", 0.4902, 0.9644, 0.6969], ["O", 0.7931, 0.0284, 0.7799], ["La", 0.8126, 0.7242, 0.6855], ["O", 0.9761, 0.6475, 0.6595], ["Si", 0.3559, 0.7287, 0.7572], ["Si", 0.4914, 0.6795, 0.8436], ["O", 0.8638, 0.1748, 0.6121], ["O", 0.982, 0.1732, 0.6558], ["O", 0.2819, 0.152, 0.7829], ["Si", 0.4115, 0.6406, 0.6826], ["O", 0.7682, 0.8944, 0.6819], ["O", 0.3747, 0.5672, 0.8221], ["O", 0.1522, 0.3944, 0.885], ["Si", 0.8125, 0.0002, 0.9508], ["O", 0.9894, 0.5051, 0.9618], ["O", 0.1143, 0.7935, 0.6147], ["O", 0.4143, 0.6212, 0.8737], ["O", 0.6672, 0.5122, 0.6594], ["O", 0.3347, 0.1638, 0.6133], ["O", 0.6391, 0.6866, 0.8436], ["O", 0.7175, 0.3727, 0.9588], ["O", 0.2457, 0.5393, 0.6794], ["O", 0.1422, 0.1315, 0.9201], ["O", 0.4697, 0.3411, 0.8127], ["O", 0.9563, 0.173, 0.7149], ["La", 0.4586, 0.1572, 0.6446], ["O", 0.3382, 0.964, 0.6931], ["La", 0.2449, 0.6903, 0.8151], ["O", 0.6482, 0.8075, 0.6137], ["O", 0.8737, 0.1597, 0.8409], ["La", 0.0293, 0.5189, 0.8826], ["La", 0.1338, 0.2722, 0.691], ["O", 0.4995, 0.5331, 0.9648], ["Si", 0.8625, 0.5226, 0.9491], ["O", 0.5282, 0.0267, 0.617], ["La", 0.3679, 0.8068, 0.9414], ["Si", 0.5015, 0.3755, 0.9042], ["Si", 0.3194, 0.4744, 0.8892], ["La", 0.1661, 0.7021, 0.6907], ["O", 0.0846, 0.8523, 0.834], ["O", 0.3697, 0.6431, 0.6117], ["O", 0.4903, 0.4932, 0.7562], ["Si", 0.1618, 0.0262, 0.7645], ["O", 0.8071, 0.2821, 0.8887], ["O", 0.3904, 0.8436, 0.7811], ["O", 0.3363, 0.0588, 0.8276], ["O", 0.8886, 0.5544, 0.9165], ["O", 0.2334, 0.3335, 0.9608], ["O", 0.6337, 0.22, 0.8434], ["Si", 0.9881, 0.6491, 0.6267], ["La", 0.769, 0.9798, 0.7306], ["Si", 0.9505, 0.2922, 0.8201], ["O", 0.508, 0.7418, 0.7482], ["O", 0.2658, 0.7318, 0.7311], ["Si", 0.5114, 0.6625, 0.6237], ["O", 0.2488, 0.1377, 0.684], ["O", 0.8275, 0.1464, 0.9639], ["Si", 0.6738, 0.5069, 0.6272], ["O", 0.4344, 0.8013, 0.6848], ["O", 0.0976, 0.8766, 0.7799], ["O", 0.04, 0.2332, 0.8], ["O", 0.51, 0.0251, 0.9617], ["O", 0.1787, 0.7554, 0.9099], ["La", 0.6684, 0.1625, 0.9284], ["O", 0.052, 0.4486, 0.832], ["La", 0.7195, 0.005, 0.647], ["O", 0.2506, 0.1015, 0.9657], ["O", 0.4172, 0.2924, 0.9319], ["O", 0.8623, 0.6608, 0.9622], ["La", 0.6266, 0.0424, 0.8123]]}, "structure_after_r2scan": {"lattice_angstrom": [[9.567, 5.524, 0.0], [-9.567, 5.524, 0.0], [0.0, 0.0, 48.658]], "sites_fractional": [["Ga", 0.9996, 0.4985, 0.5768], ["Ga", 0.1634, 0.8303, 0.5779], ["Ga", 0.9997, 0.0022, 0.5764], ["Ga", 0.1669, 0.3322, 0.5758], ["Ga", 0.335, 0.6654, 0.5757], ["Ga", 0.328, 0.1638, 0.5768], ["Ga", 0.5001, 0.4971, 0.5732], ["Ga", 0.6664, 0.8352, 0.575], ["Ga", 0.4996, 0.0019, 0.58], ["Ga", 0.6645, 0.3342, 0.5767], ["Ga", 0.834, 0.6667, 0.5743], ["Ga", 0.8333, 0.1686, 0.5747], ["N", 0.1682, 0.6658, 0.5639], ["N", 0.3307, 0.9956, 0.5646], ["N", 0.1651, 0.1657, 0.5622], ["N", 0.3338, 0.4974, 0.5627], ["N", 0.4997, 0.8364, 0.5636], ["N", 0.4982, 0.331, 0.5628], ["N", 0.6676, 0.6674, 0.5627], ["N", 0.8309, 0.999, 0.5625], ["N", 0.6652, 0.1688, 0.5641], ["N", 0.8319, 0.499, 0.5629], ["N", 0.9988, 0.8344, 0.5636], ["N", 0.001, 0.336, 0.5626], ["Ga", 0.1668, 0.6668, 0.5237], ["Ga", 0.3333, 0.999, 0.5243], ["Ga", 0.1668, 0.1666, 0.523], ["Ga", 0.3325, 0.4993, 0.5227], ["Ga", 0.4998, 0.8348, 0.5236], ["Ga", 0.4995, 0.3321, 0.5229], ["Ga", 0.6673, 0.6674, 0.5225], ["Ga", 0.8334, 0.9999, 0.5229], ["Ga", 0.6657, 0.1665, 0.5237], ["Ga", 0.8331, 0.4991, 0.5231], ["Ga", 0.0007, 0.8344, 0.5233], ["Ga", 0.0004, 0.3342, 0.523], ["N", 0.0, 0.5, 0.5101], ["N", 0.1667, 0.8333, 0.5101], ["N", 0.0, 0.0, 0.5101], ["N", 0.1667, 0.3333, 0.5101], ["N", 0.3333, 0.6667, 0.5101], ["N", 0.3333, 0.1667, 0.5101], ["N", 0.5, 0.5, 0.5101], ["N", 0.6667, 0.8333, 0.5101], ["N", 0.5, 0.0, 0.5101], ["N", 0.6667, 0.3333, 0.5101], ["N", 0.8333, 0.6667, 0.5101], ["N", 0.8333, 0.1667, 0.5101], ["Ga", 0.0, 0.5, 0.4699], ["Ga", 0.1667, 0.8333, 0.4699], ["Ga", 0.0, 0.0, 0.4699], ["Ga", 0.1667, 0.3333, 0.4699], ["Ga", 0.3333, 0.6667, 0.4699], ["Ga", 0.3333, 0.1667, 0.4699], ["Ga", 0.5, 0.5, 0.4699], ["Ga", 0.6667, 0.8333, 0.4699], ["Ga", 0.5, 0.0, 0.4699], ["Ga", 0.6667, 0.3333, 0.4699], ["Ga", 0.8333, 0.6667, 0.4699], ["Ga", 0.8333, 0.1667, 0.4699], ["N", 0.1667, 0.6667, 0.4567], ["N", 0.3333, 1.0, 0.4567], ["N", 0.1667, 0.1667, 0.4567], ["N", 0.3333, 0.5, 0.4567], ["N", 0.5, 0.8333, 0.4567], ["N", 0.5, 0.3333, 0.4567], ["N", 0.6667, 0.6667, 0.4567], ["N", 0.8333, 1.0, 0.4567], ["N", 0.6667, 0.1667, 0.4567], ["N", 0.8333, 0.5, 0.4567], ["N", 0.0, 0.8333, 0.4567], ["N", 1.0, 0.3333, 0.4567], ["Ga", 0.1667, 0.6667, 0.4165], ["Ga", 0.3333, 1.0, 0.4165], ["Ga", 0.1667, 0.1667, 0.4165], ["Ga", 0.3333, 0.5, 0.4165], ["Ga", 0.5, 0.8333, 0.4165], ["Ga", 0.5, 0.3333, 0.4165], ["Ga", 0.6667, 0.6667, 0.4165], ["Ga", 0.8333, 1.0, 0.4165], ["Ga", 0.6667, 0.1667, 0.4165], ["Ga", 0.8333, 0.5, 0.4165], ["Ga", 0.0, 0.8333, 0.4165], ["Ga", 1.0, 0.3333, 0.4165], ["N", 0.0, 0.5, 0.4033], ["N", 0.1667, 0.8333, 0.4033], ["N", 0.0, 0.0, 0.4033], ["N", 0.1667, 0.3333, 0.4033], ["N", 0.3333, 0.6667, 0.4033], ["N", 0.3333, 0.1667, 0.4033], ["N", 0.5, 0.5, 0.4033], ["N", 0.6667, 0.8333, 0.4033], ["N", 0.5, 0.0, 0.4033], ["N", 0.6667, 0.3333, 0.4033], ["N", 0.8333, 0.6667, 0.4033], ["N", 0.8333, 0.1667, 0.4033], ["Ga", 0.0, 0.5, 0.3631], ["Ga", 0.1667, 0.8333, 0.3631], ["Ga", 0.0, 0.0, 0.3631], ["Ga", 0.1667, 0.3333, 0.3631], ["Ga", 0.3333, 0.6667, 0.3631], ["Ga", 0.3333, 0.1667, 0.3631], ["Ga", 0.5, 0.5, 0.3631], ["Ga", 0.6667, 0.8333, 0.3631], ["Ga", 0.5, 0.0, 0.3631], ["Ga", 0.6667, 0.3333, 0.3631], ["Ga", 0.8333, 0.6667, 0.3631], ["Ga", 0.8333, 0.1667, 0.3631], ["N", 0.1667, 0.6667, 0.35], ["N", 0.3333, 1.0, 0.35], ["N", 0.1667, 0.1667, 0.35], ["N", 0.3333, 0.5, 0.35], ["N", 0.5, 0.8333, 0.35], ["N", 0.5, 0.3333, 0.35], ["N", 0.6667, 0.6667, 0.35], ["N", 0.8333, 1.0, 0.35], ["N", 0.6667, 0.1667, 0.35], ["N", 0.8333, 0.5, 0.35], ["N", 0.0, 0.8333, 0.35], ["N", 1.0, 0.3333, 0.35], ["H", 0.3333, 1.0, 0.329], ["H", 0.1667, 0.1667, 0.329], ["H", 0.3333, 0.5, 0.329], ["H", 0.5, 0.8333, 0.329], ["H", 0.6667, 0.6667, 0.329], ["H", 0.6667, 0.1667, 0.329], ["H", 0.8333, 0.5, 0.329], ["H", 0.0, 0.8333, 0.329], ["H", 1.0, 0.3333, 0.329], ["Ga", 0.0026, 0.5021, 0.9994], ["Ga", 0.1715, 0.8332, 0.0001], ["Ga", 0.9934, 0.9984, 0.0], ["Ga", 0.1717, 0.331, 0.0019], ["Ga", 0.3293, 0.6578, 0.0048], ["Ga", 0.3274, 0.1578, 0.0003], ["Ga", 0.5068, 0.503, 0.0015], ["Ga", 0.6649, 0.8333, 0.9995], ["Ga", 0.5033, 0.0057, 0.9992], ["Ga", 0.674, 0.3388, 0.9973], ["Ga", 0.8384, 0.6685, 0.9999], ["Ga", 0.8339, 0.1675, 0.0013], ["N", 0.1654, 0.6644, 0.0145], ["N", 0.3366, 0.0, 0.014], ["N", 0.1623, 0.1625, 0.0137], ["N", 0.3358, 0.4936, 0.0157], ["N", 0.4975, 0.8325, 0.0127], ["N", 0.5008, 0.3297, 0.0109], ["N", 0.6728, 0.671, 0.0132], ["N", 0.8302, 0.9993, 0.0145], ["N", 0.6693, 0.1723, 0.0128], ["N", 0.8345, 0.5005, 0.0136], ["N", 0.0038, 0.8368, 0.0126], ["N", 0.0052, 0.3349, 0.0123], ["Ga", 0.1653, 0.6664, 0.0539], ["Ga", 0.3339, 0.9997, 0.0534], ["Ga", 0.1656, 0.1656, 0.0536], ["Ga", 0.3336, 0.4986, 0.0548], ["Ga", 0.5007, 0.8346, 0.0531], ["Ga", 0.5007, 0.3323, 0.0524], ["Ga", 0.6685, 0.6682, 0.0532], ["Ga", 0.833, 0.9997, 0.0537], ["Ga", 0.6666, 0.168, 0.0529], ["Ga", 0.833, 0.4998, 0.0531], ["Ga", 0.0005, 0.8339, 0.0528], ["Ga", 0.0008, 0.3341, 0.0531], ["N", 0.0, 0.5, 0.0665], ["N", 0.1667, 0.8333, 0.0665], ["N", 0.0, 0.0, 0.0665], ["N", 0.1667, 0.3333, 0.0665], ["N", 0.3333, 0.6667, 0.0665], ["N", 0.3333, 0.1667, 0.0665], ["N", 0.5, 0.5, 0.0665], ["N", 0.6667, 0.8333, 0.0665], ["N", 0.5, 0.0, 0.0665], ["N", 0.6667, 0.3333, 0.0665], ["N", 0.8333, 0.6667, 0.0665], ["N", 0.8333, 0.1667, 0.0665], ["Ga", 0.0, 0.5, 0.1068], ["Ga", 0.1667, 0.8333, 0.1068], ["Ga", 0.0, 0.0, 0.1068], ["Ga", 0.1667, 0.3333, 0.1068], ["Ga", 0.3333, 0.6667, 0.1068], ["Ga", 0.3333, 0.1667, 0.1068], ["Ga", 0.5, 0.5, 0.1068], ["Ga", 0.6667, 0.8333, 0.1068], ["Ga", 0.5, 0.0, 0.1068], ["Ga", 0.6667, 0.3333, 0.1068], ["Ga", 0.8333, 0.6667, 0.1068], ["Ga", 0.8333, 0.1667, 0.1068], ["N", 0.1667, 0.6667, 0.1199], ["N", 0.3333, 1.0, 0.1199], ["N", 0.1667, 0.1667, 0.1199], ["N", 0.3333, 0.5, 0.1199], ["N", 0.5, 0.8333, 0.1199], ["N", 0.5, 0.3333, 0.1199], ["N", 0.6667, 0.6667, 0.1199], ["N", 0.8333, 1.0, 0.1199], ["N", 0.6667, 0.1667, 0.1199], ["N", 0.8333, 0.5, 0.1199], ["N", 0.0, 0.8333, 0.1199], ["N", 1.0, 0.3333, 0.1199], ["Ga", 0.1667, 0.6667, 0.1601], ["Ga", 0.3333, 1.0, 0.1601], ["Ga", 0.1667, 0.1667, 0.1601], ["Ga", 0.3333, 0.5, 0.1601], ["Ga", 0.5, 0.8333, 0.1601], ["Ga", 0.5, 0.3333, 0.1601], ["Ga", 0.6667, 0.6667, 0.1601], ["Ga", 0.8333, 1.0, 0.1601], ["Ga", 0.6667, 0.1667, 0.1601], ["Ga", 0.8333, 0.5, 0.1601], ["Ga", 0.0, 0.8333, 0.1601], ["Ga", 1.0, 0.3333, 0.1601], ["N", 0.0, 0.5, 0.1733], ["N", 0.1667, 0.8333, 0.1733], ["N", 0.0, 0.0, 0.1733], ["N", 0.1667, 0.3333, 0.1733], ["N", 0.3333, 0.6667, 0.1733], ["N", 0.3333, 0.1667, 0.1733], ["N", 0.5, 0.5, 0.1733], ["N", 0.6667, 0.8333, 0.1733], ["N", 0.5, 0.0, 0.1733], ["N", 0.6667, 0.3333, 0.1733], ["N", 0.8333, 0.6667, 0.1733], ["N", 0.8333, 0.1667, 0.1733], ["Ga", 0.0, 0.5, 0.2135], ["Ga", 0.1667, 0.8333, 0.2135], ["Ga", 0.0, 0.0, 0.2135], ["Ga", 0.1667, 0.3333, 0.2135], ["Ga", 0.3333, 0.6667, 0.2135], ["Ga", 0.3333, 0.1667, 0.2135], ["Ga", 0.5, 0.5, 0.2135], ["Ga", 0.6667, 0.8333, 0.2135], ["Ga", 0.5, 0.0, 0.2135], ["Ga", 0.6667, 0.3333, 0.2135], ["Ga", 0.8333, 0.6667, 0.2135], ["Ga", 0.8333, 0.1667, 0.2135], ["N", 0.1667, 0.6667, 0.2267], ["N", 0.3333, 1.0, 0.2267], ["N", 0.1667, 0.1667, 0.2267], ["N", 0.3333, 0.5, 0.2267], ["N", 0.5, 0.8333, 0.2267], ["N", 0.5, 0.3333, 0.2267], ["N", 0.6667, 0.6667, 0.2267], ["N", 0.8333, 1.0, 0.2267], ["N", 0.6667, 0.1667, 0.2267], ["N", 0.8333, 0.5, 0.2267], ["N", 0.0, 0.8333, 0.2267], ["N", 1.0, 0.3333, 0.2267], ["H", 0.3333, 1.0, 0.2476], ["H", 0.1667, 0.1667, 0.2476], ["H", 0.3333, 0.5, 0.2476], ["H", 0.5, 0.8333, 0.2476], ["H", 0.6667, 0.6667, 0.2476], ["H", 0.6667, 0.1667, 0.2476], ["H", 0.8333, 0.5, 0.2476], ["H", 0.0, 0.8333, 0.2476], ["H", 1.0, 0.3333, 0.2476], ["La", 0.3237, 0.4225, 0.7909], ["Si", 0.29, 0.8605, 0.8849], ["O", 0.8389, 0.3062, 0.8002], ["O", 0.8284, 0.6369, 0.615], ["O", 0.1437, 0.3132, 0.613], ["O", 0.9434, 0.984, 0.9623], ["O", 0.191, 0.8258, 0.9636], ["O", 0.985, 0.5145, 0.6139], ["O", 0.3001, 0.6012, 0.968], ["O", 0.7966, 0.4807, 0.8587], ["O", 0.2324, 0.7395, 0.8616], ["Si", 0.2598, 0.2155, 0.9425], ["O", 0.6446, 0.3615, 0.6147], ["Si", 0.9538, 0.0779, 0.7892], ["O", 0.4911, 0.5978, 0.7071], ["O", 0.6211, 0.5415, 0.9076], ["Si", 0.9939, 0.8353, 0.8062], ["O", 0.9904, 0.0274, 0.6132], ["O", 0.0683, 0.861, 0.6987], ["O", 0.3486, 0.5358, 0.9217], ["O", 0.2352, 0.0474, 0.7347], ["O", 0.9393, 0.8858, 0.8938], ["La", 0.7244, 0.4287, 0.8083], ["O", 0.5836, 0.0757, 0.6734], ["O", 0.7991, 0.0327, 0.9188], ["Si", 0.2048, 0.0149, 0.8475], ["O", 0.9435, 0.9517, 0.8083], ["La", 0.053, 0.8768, 0.9319], ["Si", 0.2139, 0.0062, 0.7024], ["O", 0.3844, 0.3809, 0.8829], ["Si", 0.5631, 0.6425, 0.7384], ["Si", 0.0053, 0.1751, 0.6232], ["Si", 0.4157, 0.1903, 0.8038], ["O", 0.5435, 0.1858, 0.7895], ["O", 0.2727, 0.5915, 0.7728], ["Si", 0.7034, 0.3177, 0.8698], ["O", 0.5764, 0.2928, 0.8918], ["O", 0.4423, 0.934, 0.8999], ["La", 0.9902, 0.1233, 0.8813], ["Si", 0.3553, 0.5053, 0.9535], ["O", 0.73, 0.7312, 0.7317], ["O", 0.6687, 0.8663, 0.9622], ["O", 0.8821, 0.6742, 0.8045], ["O", 0.2535, 0.9815, 0.8767], ["O", 0.4949, 0.843, 0.8371], ["O", 0.51, 0.6595, 0.6567], ["La", 0.7761, 0.6814, 0.8762], ["O", 0.5471, 0.5373, 0.6135], ["O", 0.1446, 0.1167, 0.8506], ["O", 0.5716, 0.0081, 0.7252], ["O", 0.0397, 0.0711, 0.7616], ["Si", 0.4891, 0.9691, 0.6975], ["O", 0.7993, 0.0383, 0.7798], ["La", 0.8107, 0.7286, 0.6869], ["O", 0.9793, 0.6485, 0.6599], ["Si", 0.3689, 0.7445, 0.7582], ["Si", 0.4941, 0.6999, 0.8451], ["O", 0.8587, 0.1688, 0.6119], ["O", 0.976, 0.1682, 0.6556], ["O", 0.2865, 0.1643, 0.7824], ["Si", 0.4214, 0.6493, 0.6842], ["O", 0.7647, 0.899, 0.6827], ["O", 0.3811, 0.5859, 0.8235], ["O", 0.1549, 0.4035, 0.8853], ["Si", 0.8116, 0.0019, 0.9507], ["O", 0.9877, 0.5041, 0.9623], ["O", 0.1129, 0.7935, 0.6145], ["O", 0.4148, 0.636, 0.875], ["O", 0.6685, 0.5169, 0.6598], ["O", 0.3297, 0.1677, 0.6133], ["O", 0.6441, 0.7122, 0.8452], ["O", 0.7164, 0.3723, 0.9586], ["O", 0.2552, 0.5435, 0.6828], ["O", 0.1423, 0.137, 0.9202], ["O", 0.4737, 0.35, 0.8135], ["O", 0.9628, 0.1906, 0.7156], ["La", 0.4477, 0.1518, 0.6452], ["O", 0.3353, 0.9633, 0.6933], ["La", 0.2482, 0.7059, 0.8153], ["O", 0.6458, 0.8085, 0.6138], ["O", 0.8821, 0.1724, 0.8407], ["La", 0.0312, 0.526, 0.8818], ["La", 0.1344, 0.2772, 0.6899], ["O", 0.502, 0.5369, 0.9651], ["Si", 0.862, 0.5224, 0.949], ["O", 0.5201, 0.0241, 0.6171], ["La", 0.3615, 0.8063, 0.9413], ["Si", 0.5048, 0.384, 0.9032], ["Si", 0.3225, 0.4848, 0.8891], ["La", 0.1641, 0.6993, 0.6933], ["O", 0.0899, 0.8605, 0.8337], ["O", 0.3674, 0.6415, 0.612], ["O", 0.5018, 0.5098, 0.7579], ["Si", 0.1672, 0.0365, 0.7642], ["O", 0.8072, 0.287, 0.8886], ["O", 0.404, 0.8595, 0.782], ["O", 0.3398, 0.0673, 0.8267], ["O", 0.8916, 0.5556, 0.9167], ["O", 0.2365, 0.3373, 0.961], ["O", 0.6374, 0.2275, 0.8428], ["Si", 0.9887, 0.6495, 0.6272], ["La", 0.7733, 0.9939, 0.7309], ["Si", 0.9574, 0.3024, 0.8194], ["O", 0.5199, 0.7582, 0.7483], ["O", 0.2762, 0.7466, 0.7324], ["Si", 0.51, 0.6629, 0.6239], ["O", 0.2477, 0.1372, 0.6833], ["O", 0.825, 0.1469, 0.9639], ["Si", 0.6737, 0.5081, 0.6278], ["O", 0.4397, 0.8072, 0.6858], ["O", 0.1052, 0.8867, 0.7797], ["O", 0.0467, 0.2432, 0.7994], ["O", 0.5089, 0.0229, 0.9616], ["O", 0.1796, 0.7669, 0.9096], ["La", 0.6637, 0.1596, 0.927], ["O", 0.0598, 0.459, 0.8313], ["La", 0.713, 0.0051, 0.6476], ["O", 0.2574, 0.1081, 0.965], ["O", 0.4184, 0.3012, 0.9308], ["O", 0.861, 0.6597, 0.9624], ["La", 0.6288, 0.0515, 0.8115]]}, "definitions": "The barrier for holes is the channel's valence edge less the insulator's, and that for electrons is the insulator's conduction edge less the channel's. By our own rule, the glass's valence edge passes over one filled level for every 20 anions, which in oxides usually puts it 0.2 to 0.7 eV under the highest, and with nitrogen can put it further. Its conduction edge passes over up to as many empty levels that are spread over fewer than ten atoms.", "run_times": ["r²SCAN and HSE06 on the channel's crystal (4 atoms): 11 s on 16 vCPUs (Intel Xeon).", "melt, quench and vibrations of the glass with PET-MAD, 6 runs (112 atoms): 1,949 to 2,708 s each on 4 vCPUs (AMD EPYC).", "r²SCAN relaxation of the glass in the DFT code, 6 runs (112 atoms): 209 to 543 s each on 16 vCPUs (AMD EPYC).", "levels of the glass in the DFT code, once with HSE06 and twice with dielectric-dependent PBE0, 6 runs (112 atoms): 307 to 638 s each on 16 vCPUs (AMD EPYC).", "melt and quench of the insulator on the channel with PET-MAD, 10 runs (289 atoms): 918 to 1,954 s each on 16 vCPUs (AMD EPYC, Intel Xeon).", "r²SCAN relaxation of the stack in the DFT code, 10 runs (379 atoms): 397 to 1,774 s each on 16 vCPUs (AMD EPYC, Intel Xeon)."]}